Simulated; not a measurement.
{"formula": "C14H24Cu2O22", "space_group": "P-1", "property": "relaxed structure and formation energy", "method": {"name": "r²SCAN+rVV10", "program": "dft", "known_error": "On molecular and organic crystals with hydrogen in our tests, none with a Hubbard U, it put 14 formation energies 0.1 eV per atom below their measured enthalpies, and made volumes 5% too small, on average. Its competing phases and elements may have used any of our builds. Put on one zero, their energies agreed within 0.13 meV per atom in nine of ten, but about one magnetic run in fifty ended in another state."}, "notes": ["The hull is built from a list of measured and predicted phases of these elements, in the same method. Most of those were relaxed by a learned potential and then loosely by DFT, which in a few left the potential's cell as it was.", "The formula unit of a net moment is CuH₁₂C₇O₁₁.", "In our tests the cohesive energies of 22 transition metals missed by 0.4 eV per atom on average, and a compound carries its elements' errors in proportion.", "The formation energy leaves out zero-point energy, which matters with so much hydrogen.", "An organic compound can lie far above the hull and still keep, since its bonds change only over high barriers.", "The groups are judged by their atoms' distances, and leave out bonds to metals.", "A label such as H1 counts that element's sites, in the structure's order.", "The formation energy is relative to fcc Cu, H₂ molecules, graphite and O₂ molecules.", "Our list of phases has no other structure of this formula, so none was compared.", "r²SCAN binds monovalent Cu in oxides too weakly against divalent Cu and the metal, by about 0.1 eV for each Cu atom in our test against measurement. So it makes Cu₂O unstable against CuO and Cu, though the real one is stable.", "Without a U, the gap in r²SCAN+rVV10 of a compound with moments on an open d shell can be several times too narrow.", "r²SCAN+rVV10 can choose the wrong magnetic order, or give one to a crystal that really has none."], "caution": "Some of these results are doubtful; see the notes after them.", "structure": {"cell": {"a": 7.671, "b": 8.636, "c": 9.347, "alpha": 61.74, "beta": 81.61, "gamma": 67.48}, "sites": [["Cu", "2i", 0.1681, 0.1088, 0.3453], ["H", "2i", 0.0078, 0.3512, 0.7887], ["H", "2i", 0.0984, 0.6391, 0.845], ["H", "2i", 0.1332, 0.6172, 0.6802], ["H", "2i", 0.2704, 0.4208, 0.5838], ["H", "2i", 0.3014, 0.6061, 0.4569], ["H", "2i", 0.3356, 0.6581, 0.9055], ["H", "2i", 0.3599, 0.9278, 0.8973], ["H", "2i", 0.4098, 0.819, 0.5593], ["H", "2i", 0.4425, 0.4293, 0.2338], ["H", "2i", 0.4459, 0.6993, 0.1638], ["H", "2i", 0.4334, 0.2708, 0.2009], ["H", "2i", 0.5071, 0.8706, 0.3935], ["C", "2i", 0.008, 0.7824, 0.1266], ["C", "2i", 0.0576, 0.0666, 0.8114], ["C", "2i", 0.1288, 0.1237, 0.6402], ["C", "2i", 0.1474, 0.0861, 0.0145], ["C", "2i", 0.2056, 0.7512, 0.0637], ["C", "2i", 0.2199, 0.9412, 0.9455], ["C", "2i", 0.2896, 0.1688, 0.016], ["O", "2i", 0.0353, 0.6479, 0.756], ["O", "2i", 0.0751, 0.0659, 0.5589], ["O", "2i", 0.0763, 0.0169, 0.1716], ["O", "2i", 0.2367, 0.6373, 0.9866], ["O", "2i", 0.2368, 0.2136, 0.5939], ["O", "2i", 0.2841, 0.5342, 0.571], ["O", "2i", 0.3081, 0.1794, 0.1443], ["O", "2i", 0.3351, 0.6582, 0.1983], ["O", "2i", 0.379, 0.2205, 0.8918], ["O", "2i", 0.3839, 0.8751, 0.4408], ["O", "2i", 0.4825, 0.698, 0.7556]], "relaxed_in": "r²SCAN+rVV10", "before_relaxation": {"source": "a measured one from the Crystallography Open Database", "space_group": "P-1", "cell": {"a": 7.729, "b": 8.805, "c": 9.393, "alpha": 62.49, "beta": 81.81, "gamma": 68.26}, "sites": [["Cu", "2i", 0.1652, 0.0999, 0.349], ["H", "2i", 0.0136, 0.3285, 0.7984], ["H", "2i", 0.0807, 0.6389, 0.8343], ["H", "2i", 0.093, 0.644, 0.679], ["H", "2i", 0.2638, 0.4317, 0.5769], ["H", "2i", 0.3083, 0.6029, 0.475], ["H", "2i", 0.3209, 0.6543, 0.9231], ["H", "2i", 0.3447, 0.9326, 0.9001], ["H", "2i", 0.4016, 0.8329, 0.5388], ["H", "2i", 0.4177, 0.4213, 0.2018], ["H", "2i", 0.4199, 0.7053, 0.168], ["H", "2i", 0.4486, 0.2608, 0.2208], ["H", "2i", 0.4946, 0.8958, 0.3973], ["C", "2i", 0.0064, 0.7879, 0.1243], ["C", "2i", 0.0589, 0.0648, 0.8136], ["C", "2i", 0.1297, 0.119, 0.6419], ["C", "2i", 0.1479, 0.0841, 0.0161], ["C", "2i", 0.2017, 0.7598, 0.059], ["C", "2i", 0.2179, 0.9429, 0.9455], ["C", "2i", 0.2883, 0.1661, 0.0203], ["O", "2i", 0.0308, 0.6608, 0.7481], ["O", "2i", 0.0743, 0.0625, 0.5619], ["O", "2i", 0.0751, 0.017, 0.1716], ["O", "2i", 0.2301, 0.6472, 0.9836], ["O", "2i", 0.2399, 0.204, 0.5982], ["O", "2i", 0.2669, 0.5359, 0.5614], ["O", "2i", 0.3082, 0.1711, 0.1511], ["O", "2i", 0.3296, 0.6676, 0.1939], ["O", "2i", 0.375, 0.2217, 0.8974], ["O", "2i", 0.3798, 0.875, 0.4422], ["O", "2i", 0.4896, 0.6904, 0.7576]]}}, "values": {"formation_energy_eV_per_atom": -0.821, "energy_above_hull_meV_per_atom": 133, "cohesive_energy_eV_per_atom": 4.61, "band_gap_eV": 2.04, "gap_is_direct": false, "least_direct_gap_eV": 2.22, "density_g_per_cm3": 2.21, "volume_Å3_per_atom": 8.12, "magnetic_order": "ferromagnetic", "kind_of_order_is_decided_in_this_method": false, "net_moment_μB_per_formula_unit": 1.0, "covalent_groups_of_non_metals_per_formula_unit": {"C14H8O14": 1, "H2O": 8}, "dimensions_of_bonding": 1, "is_polar": false, "nearest_neighbours_Å": {"H–O": 0.97, "H–C": 1.09, "C–O": 1.24, "Cu–O": 1.93}, "neighbours": {"Cu": "6 O (4 at 1.93 to 1.97 and 2 at 2.40 to 2.64 Å) [1 more O at 3.03 Å]", "H1 and H7": "1 C at 1.09 Å", "H2, H4 and H12": "1 O at 0.97 to 0.98 Å, facing 1 O at 1.80 to 1.86 Å (O–H···O 153 to 176°)", "H3, H6, H8, H9, H10 and H11": "1 O at 0.98 to 1.00 Å, facing 1 O at 1.61 to 1.72 Å (O–H···O 170 to 176°)", "H5": "1 O at 0.97 Å, facing 1 O at 2.23 Å (O–H···O 155°)", "C1 and C6": "1 H at 1.09 Å and 3 C at 1.51 to 1.57 Å", "C2 and C4": "1 O at 1.41 to 1.42 Å and 3 C at 1.52 to 1.57 Å", "C3 and C7": "2 O at 1.24 to 1.28 Å (125 to 126° apart) and 1 C at 1.52 Å", "C5": "2 O at 1.41 and 1.42 Å and 2 C at 1.51 and 1.52 Å", "O1 and O10": "2 H at 0.98 to 1.00 Å (104 to 109° apart) and 1 Cu at 1.94 to 1.95 Å", "O2": "1 C at 1.27 Å and 2 Cu at 1.93 and 2.64 Å", "O3": "2 C at 1.41 and 1.42 Å (114° apart) and 1 Cu at 2.40 Å", "O4 and O8": "1 H at 1.00 Å and 1 C at 1.41 to 1.42 Å", "O5 and O9": "1 C at 1.24 Å", "O6 and O11": "2 H at 0.97 to 0.99 Å (105 to 107° apart)", "O7": "1 C at 1.28 Å and 1 Cu at 1.97 Å (C–O–Cu 128°)"}, "shortest_distances_of_other_pairs_Å": {"Cu–C": 2.79, "Cu–Cu": 3.87}, "lowest_mixture_of_other_formulas": [{"formula": "H2O", "space_group": "R-3", "share_of_atoms": 0.581, "formation_energy_eV_per_atom": -1.067, "structure_is_from": "the Materials Project"}, {"formula": "CO2", "space_group": "Pa-3", "share_of_atoms": 0.242, "formation_energy_eV_per_atom": -1.384, "structure_is_from": "the Materials Project"}, {"formula": "C", "share_of_atoms": 0.145}, {"formula": "Cu", "share_of_atoms": 0.032}], "energy_above_that_mixture_meV_per_atom": 133}, "measured": ["The calculation began from the structure of COD 4109397 (Journal of the American Chemical Society, 2007, doi:10.1021/ja070924n)."], "notes_on_the_results": {"notes": ["DFT reaches this structure both by itself and after a learned potential has taken the relaxation's first steps. No distortion of lower symmetry was looked for, except any that an order of spins or orbitals brings, so the crystal may be unstable against one.", "Another state ties with parallel spins, which are shown by convention.", "The lowest orders that were compared lie within 1 meV per magnetic atom of each other, so in this method the crystal would order only below about 10 K, if at all, unless other pairs of spins couple more strongly.", "Through its 6 O, Cu shares an edge with 1 Cu. That count leaves out C.", "The strongest bonds, judged by their lengths, form chains and separate H₂O groups, and the shortest contact between those is H–O at 1.61 Å. Between atoms other than H it is O–O at 2.61 Å.", "The magnetic order is undecided, since the lowest states are too close to rank with confidence.", "The gap depends on the order: in r²SCAN+rVV10 and on the same k-points, another state, with opposed spins and no net moment, has a gap that is 0.07 eV wider.", "The band gap runs from the top of the valence bands at the zone-boundary point k = (0.5, 0, 0) in the majority spin to the bottom of the conduction bands at the zone-boundary point k = (0, 0, 0.5) in the other. The least direct gap within one spin lies at the zone-boundary point k = (0.5, 0.5, 0.5). Here k is in the reciprocal axes of the conventional cell."]}, "run_times": {"relaxation_and_ground_state": ["The learned potential PET-MAD, first guess at the structure, which DFT may not use (62 atoms): 54 s on 4 vCPUs (AMD EPYC).", "r²SCAN+rVV10 single point, 25 runs: from 6 s (62 atoms, 12 k-points, light settings) to 23 s (124 atoms, 8 k-points, spin-polarised, light settings) on 16 vCPUs (AMD EPYC), summing to 6.2 min.", "r²SCAN+rVV10 relaxation, 5 runs (spin-polarised): from 32 s (62 atoms, 12 k-points, 9 steps) to 1.7 min (124 atoms, 48 k-points, 2 steps) on 16 vCPUs (AMD EPYC), summing to 5.2 min.", "r²SCAN+rVV10 single point with band energies, 2 runs (62 atoms, 96 k-points, spin-polarised): 65 s (bands at 37 k-points) and 89 s (bands at 92 k-points) on 16 vCPUs (AMD EPYC).", "Together these used 3.8 vCPU-hours."]}}